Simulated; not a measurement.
{"material": "amorphous Sc₀.₈Hf₀.₂O₁.₆ on 4H-SiC", "family": "amorphous insulators on GaN and silicon carbide", "design": {"channel": "4H-SiC", "host": "Sc", "guest": "Hf", "share": 0.2, "nitrogen": 0}, "what": "one periodic stack of amorphous Sc₀.₈Hf₀.₂O₁.₆ and 4H-SiC(0001), with two interfaces", "formula": "Hf8Sc32C120H24O76Si120", "method": "Quenched from the melt with the learned potential PET-MAD, and partly relaxed in r²SCAN with the channel's inner planes held. The barriers use this stack's line-up, HSE06 edges for the channel, and dielectric-dependent PBE0 edges for the vibrating glass. The channel is two mirrored halves, whose backs are capped with hydrogen and face each other across a gap.", "check_against_measurements": {"summary": "Barriers for holes were compared with 18 photoemission values from three groups, mostly of simple oxides on GaN. A change of insulator within one group's values was 0.63 eV off, against 1.03 eV for predicting no change, but among the metal oxides alone it was hardly better than predicting no change. Barriers for electrons failed the same check (1.6 eV off, no better than no change), and oxynitrides, the interface's own dipole and the other properties are unchecked.", "properties": {"barrier for holes": {"bar": "missed, with an error in a change of 0.63 eV, where 0.5 was allowed and predicting no change gives 1.03", "least_change_taken_as_resolved": "0.65 eV"}}, "failed": {"barrier for electrons": "an error in a change of 1.63 eV, against a bar of 0.50 and 1.60 for predicting no change"}}, "known_limit": "Against 12 measured cases on GaN and SiC, ten of this method's conduction edges were within about 0.8 eV, as often high as low. MgO's was about 3 eV too low, and that of an oxide of Al and Ti 1.5 eV too high. So a change in the barrier for electrons between insulators was no better than predicting none.", "caveats": ["By our own rule, a cell is partly crystallised if its cations' strongest Bragg peak is over half a perfect crystal's. Glassy ones have 0.15 to 0.4 of it, and some lie between.", "The hybrid's gaps of these glasses can miss those of real films by about 2 eV either way. Silica's is 9.9 eV against a measured 8.9 (Afanas'ev and Stesmans, 2000), and MgO's barriers on GaN are 2.3 eV for holes and 0.1 for electrons, against a measured 1.2 and 2.8 (Supardan and colleagues, 2019)."], "quench_ps": 13.8, "partly_crystallised": false, "strongest_bragg_peak_of_the_cations": 0.29, "barriers_ev": {"electrons": 0.56, "holes": 2.277}, "r2scan_gap_at_one_k_point_ev": 2.371, "largest_force_left_ev_angstrom": 0.163, "structure_from_learned_potential": {"lattice_angstrom": [[9.228, 5.328, 0.0], [-9.228, 5.328, 0.0], [0.0, 0.0, 46.332]], "sites_fractional": [["Si", 0.0003, 0.5042, 0.5918], ["Si", 0.1696, 0.8408, 0.5931], ["Si", 0.0047, 0.0066, 0.5922], ["Si", 0.1681, 0.3376, 0.592], ["Si", 0.3368, 0.6701, 0.5908], ["Si", 0.3357, 0.171, 0.5918], ["Si", 0.5013, 0.5053, 0.5908], ["Si", 0.6688, 0.8383, 0.5913], ["Si", 0.4993, 0.0013, 0.592], ["Si", 0.6698, 0.3383, 0.5916], ["Si", 0.8354, 0.6708, 0.5918], ["Si", 0.8354, 0.1717, 0.5914], ["C", 0.1686, 0.672, 0.5791], ["C", 0.3349, 0.0041, 0.5783], ["C", 0.1694, 0.1707, 0.5783], ["C", 0.3342, 0.5026, 0.5777], ["C", 0.5027, 0.8373, 0.5775], ["C", 0.5023, 0.3374, 0.5783], ["C", 0.6687, 0.671, 0.578], ["C", 0.8369, 0.0046, 0.5783], ["C", 0.667, 0.1694, 0.5787], ["C", 0.8344, 0.5041, 0.5779], ["C", 0.0027, 0.8383, 0.5788], ["C", 0.0014, 0.3377, 0.578], ["Si", 0.1668, 0.6678, 0.5377], ["Si", 0.3333, 0.0004, 0.5374], ["Si", 0.1669, 0.167, 0.5374], ["Si", 0.3332, 0.5002, 0.5371], ["Si", 0.5005, 0.8341, 0.537], ["Si", 0.5003, 0.3338, 0.5373], ["Si", 0.667, 0.6674, 0.5372], ["Si", 0.8341, 0.0008, 0.5373], ["Si", 0.6665, 0.167, 0.5375], ["Si", 0.8333, 0.5006, 0.5372], ["Si", 0.0007, 0.8343, 0.5376], ["Si", 0.0002, 0.3341, 0.5373], ["C", 0.1667, 0.5, 0.5237], ["C", 0.3333, 0.8333, 0.5237], ["C", 0.1667, 1.0, 0.5237], ["C", 0.3333, 0.3333, 0.5237], ["C", 0.5, 0.6667, 0.5237], ["C", 0.5, 0.1667, 0.5237], ["C", 0.6667, 0.5, 0.5237], ["C", 0.8333, 0.8333, 0.5237], ["C", 0.6667, 1.0, 0.5237], ["C", 0.8333, 0.3333, 0.5237], ["C", 0.0, 0.6667, 0.5237], ["C", 0.0, 0.1667, 0.5237], ["Si", 0.1667, 0.5, 0.4828], ["Si", 0.3333, 0.8333, 0.4828], ["Si", 0.1667, 1.0, 0.4828], ["Si", 0.3333, 0.3333, 0.4828], ["Si", 0.5, 0.6667, 0.4828], ["Si", 0.5, 0.1667, 0.4828], ["Si", 0.6667, 0.5, 0.4828], ["Si", 0.8333, 0.8333, 0.4828], ["Si", 0.6667, 1.0, 0.4828], ["Si", 0.8333, 0.3333, 0.4828], ["Si", 0.0, 0.6667, 0.4828], ["Si", 0.0, 0.1667, 0.4828], ["C", 0.1667, 0.6667, 0.4692], ["C", 0.3333, 0.0, 0.4692], ["C", 0.1667, 0.1667, 0.4692], ["C", 0.3333, 0.5, 0.4692], ["C", 0.5, 0.8333, 0.4692], ["C", 0.5, 0.3333, 0.4692], ["C", 0.6667, 0.6667, 0.4692], ["C", 0.8333, 0.0, 0.4692], ["C", 0.6667, 0.1667, 0.4692], ["C", 0.8333, 0.5, 0.4692], ["C", 0.0, 0.8333, 0.4692], ["C", 0.0, 0.3333, 0.4692], ["Si", 0.1667, 0.6667, 0.4284], ["Si", 0.3333, 0.0, 0.4284], ["Si", 0.1667, 0.1667, 0.4284], ["Si", 0.3333, 0.5, 0.4284], ["Si", 0.5, 0.8333, 0.4284], ["Si", 0.5, 0.3333, 0.4284], ["Si", 0.6667, 0.6667, 0.4284], ["Si", 0.8333, 0.0, 0.4284], ["Si", 0.6667, 0.1667, 0.4284], ["Si", 0.8333, 0.5, 0.4284], ["Si", 0.0, 0.8333, 0.4284], ["Si", 0.0, 0.3333, 0.4284], ["C", 1.0, 0.5, 0.415], ["C", 0.1667, 0.8333, 0.415], ["C", 0.0, 0.0, 0.415], ["C", 0.1667, 0.3333, 0.415], ["C", 0.3333, 0.6667, 0.415], ["C", 0.3333, 0.1667, 0.415], ["C", 0.5, 0.5, 0.415], ["C", 0.6667, 0.8333, 0.415], ["C", 0.5, 1.0, 0.415], ["C", 0.6667, 0.3333, 0.415], ["C", 0.8333, 0.6667, 0.415], ["C", 0.8333, 0.1667, 0.415], ["Si", 1.0, 0.5, 0.3741], ["Si", 0.1667, 0.8333, 0.3741], ["Si", 0.0, 0.0, 0.3741], ["Si", 0.1667, 0.3333, 0.3741], ["Si", 0.3333, 0.6667, 0.3741], ["Si", 0.3333, 0.1667, 0.3741], ["Si", 0.5, 0.5, 0.3741], ["Si", 0.6667, 0.8333, 0.3741], ["Si", 0.5, 1.0, 0.3741], ["Si", 0.6667, 0.3333, 0.3741], ["Si", 0.8333, 0.6667, 0.3741], ["Si", 0.8333, 0.1667, 0.3741], ["C", 0.1667, 0.6667, 0.3605], ["C", 0.3333, 0.0, 0.3605], ["C", 0.1667, 0.1667, 0.3605], ["C", 0.3333, 0.5, 0.3605], ["C", 0.5, 0.8333, 0.3605], ["C", 0.5, 0.3333, 0.3605], ["C", 0.6667, 0.6667, 0.3605], ["C", 0.8333, 0.0, 0.3605], ["C", 0.6667, 0.1667, 0.3605], ["C", 0.8333, 0.5, 0.3605], ["C", 0.0, 0.8333, 0.3605], ["C", 0.0, 0.3333, 0.3605], ["H", 0.1667, 0.6667, 0.3374], ["H", 0.3333, 0.0, 0.3374], ["H", 0.1667, 0.1667, 0.3374], ["H", 0.3333, 0.5, 0.3374], ["H", 0.5, 0.8333, 0.3374], ["H", 0.5, 0.3333, 0.3374], ["H", 0.6667, 0.6667, 0.3374], ["H", 0.8333, 0.0, 0.3374], ["H", 0.6667, 0.1667, 0.3374], ["H", 0.8333, 0.5, 0.3374], ["H", 0.0, 0.8333, 0.3374], ["H", 0.0, 0.3333, 0.3374], ["Si", 0.0009, 0.4996, 0.0006], ["Si", 0.166, 0.8342, 0.9991], ["Si", 0.001, 0.0011, 0.9988], ["Si", 0.1741, 0.3378, 0.9998], ["Si", 0.3346, 0.6696, 1.0], ["Si", 0.3363, 0.1678, 0.9982], ["Si", 0.5022, 0.5007, 0.0003], ["Si", 0.6673, 0.831, 0.9999], ["Si", 0.5009, 0.9992, 0.9982], ["Si", 0.6672, 0.3334, 0.9992], ["Si", 0.8346, 0.6654, 0.9993], ["Si", 0.8328, 0.1644, 0.0008], ["C", 0.1666, 0.6675, 0.0132], ["C", 0.334, 0.9995, 0.0121], ["C", 0.169, 0.1679, 0.0125], ["C", 0.3371, 0.504, 0.0138], ["C", 0.5011, 0.8339, 0.0133], ["C", 0.5017, 0.3336, 0.0134], ["C", 0.669, 0.6661, 0.0133], ["C", 0.8341, 0.9992, 0.0136], ["C", 0.6666, 0.1668, 0.0129], ["C", 0.8342, 0.499, 0.0132], ["C", 0.0003, 0.8337, 0.0131], ["C", 0.0019, 0.3329, 0.013], ["Si", 0.1667, 0.6672, 0.0542], ["Si", 0.3334, 0.9999, 0.0535], ["Si", 0.1672, 0.1667, 0.0537], ["Si", 0.3342, 0.5008, 0.0544], ["Si", 0.5001, 0.8336, 0.0541], ["Si", 0.5002, 0.3331, 0.0541], ["Si", 0.6672, 0.6666, 0.0542], ["Si", 0.8335, 0.9997, 0.0543], ["Si", 0.6661, 0.1665, 0.054], ["Si", 0.8332, 0.4998, 0.0542], ["Si", 0.0001, 0.8335, 0.054], ["Si", 0.0003, 0.3331, 0.0543], ["C", 0.1667, 0.5, 0.0678], ["C", 0.3333, 0.8333, 0.0678], ["C", 0.1667, 1.0, 0.0678], ["C", 0.3333, 0.3333, 0.0678], ["C", 0.5, 0.6667, 0.0678], ["C", 0.5, 0.1667, 0.0678], ["C", 0.6667, 0.5, 0.0678], ["C", 0.8333, 0.8333, 0.0678], ["C", 0.6667, 1.0, 0.0678], ["C", 0.8333, 0.3333, 0.0678], ["C", 0.0, 0.6667, 0.0678], ["C", 0.0, 0.1667, 0.0678], ["Si", 0.1667, 0.5, 0.1087], ["Si", 0.3333, 0.8333, 0.1087], ["Si", 0.1667, 1.0, 0.1087], ["Si", 0.3333, 0.3333, 0.1087], ["Si", 0.5, 0.6667, 0.1087], ["Si", 0.5, 0.1667, 0.1087], ["Si", 0.6667, 0.5, 0.1087], ["Si", 0.8333, 0.8333, 0.1087], ["Si", 0.6667, 1.0, 0.1087], ["Si", 0.8333, 0.3333, 0.1087], ["Si", 0.0, 0.6667, 0.1087], ["Si", 0.0, 0.1667, 0.1087], ["C", 0.1667, 0.6667, 0.1223], ["C", 0.3333, 0.0, 0.1223], ["C", 0.1667, 0.1667, 0.1223], ["C", 0.3333, 0.5, 0.1223], ["C", 0.5, 0.8333, 0.1223], ["C", 0.5, 0.3333, 0.1223], ["C", 0.6667, 0.6667, 0.1223], ["C", 0.8333, 0.0, 0.1223], ["C", 0.6667, 0.1667, 0.1223], ["C", 0.8333, 0.5, 0.1223], ["C", 0.0, 0.8333, 0.1223], ["C", 0.0, 0.3333, 0.1223], ["Si", 0.1667, 0.6667, 0.163], ["Si", 0.3333, 0.0, 0.163], ["Si", 0.1667, 0.1667, 0.163], ["Si", 0.3333, 0.5, 0.163], ["Si", 0.5, 0.8333, 0.163], ["Si", 0.5, 0.3333, 0.163], ["Si", 0.6667, 0.6667, 0.163], ["Si", 0.8333, 0.0, 0.163], ["Si", 0.6667, 0.1667, 0.163], ["Si", 0.8333, 0.5, 0.163], ["Si", 0.0, 0.8333, 0.163], ["Si", 0.0, 0.3333, 0.163], ["C", 1.0, 0.5, 0.1765], ["C", 0.1667, 0.8333, 0.1765], ["C", 0.0, 0.0, 0.1765], ["C", 0.1667, 0.3333, 0.1765], ["C", 0.3333, 0.6667, 0.1765], ["C", 0.3333, 0.1667, 0.1765], ["C", 0.5, 0.5, 0.1765], ["C", 0.6667, 0.8333, 0.1765], ["C", 0.5, 1.0, 0.1765], ["C", 0.6667, 0.3333, 0.1765], ["C", 0.8333, 0.6667, 0.1765], ["C", 0.8333, 0.1667, 0.1765], ["Si", 1.0, 0.5, 0.2174], ["Si", 0.1667, 0.8333, 0.2174], ["Si", 0.0, 0.0, 0.2174], ["Si", 0.1667, 0.3333, 0.2174], ["Si", 0.3333, 0.6667, 0.2174], ["Si", 0.3333, 0.1667, 0.2174], ["Si", 0.5, 0.5, 0.2174], ["Si", 0.6667, 0.8333, 0.2174], ["Si", 0.5, 1.0, 0.2174], ["Si", 0.6667, 0.3333, 0.2174], ["Si", 0.8333, 0.6667, 0.2174], ["Si", 0.8333, 0.1667, 0.2174], ["C", 0.1667, 0.6667, 0.231], ["C", 0.3333, 0.0, 0.231], ["C", 0.1667, 0.1667, 0.231], ["C", 0.3333, 0.5, 0.231], ["C", 0.5, 0.8333, 0.231], ["C", 0.5, 0.3333, 0.231], ["C", 0.6667, 0.6667, 0.231], ["C", 0.8333, 0.0, 0.231], ["C", 0.6667, 0.1667, 0.231], ["C", 0.8333, 0.5, 0.231], ["C", 0.0, 0.8333, 0.231], ["C", 0.0, 0.3333, 0.231], ["H", 0.1667, 0.6667, 0.2541], ["H", 0.3333, 0.0, 0.2541], ["H", 0.1667, 0.1667, 0.2541], ["H", 0.3333, 0.5, 0.2541], ["H", 0.5, 0.8333, 0.2541], ["H", 0.5, 0.3333, 0.2541], ["H", 0.6667, 0.6667, 0.2541], ["H", 0.8333, 0.0, 0.2541], ["H", 0.6667, 0.1667, 0.2541], ["H", 0.8333, 0.5, 0.2541], ["H", 0.0, 0.8333, 0.2541], ["H", 0.0, 0.3333, 0.2541], ["O", 0.7284, 0.9837, 0.9019], ["Sc", 0.3106, 0.8043, 0.6537], ["Sc", 0.1969, 0.042, 0.769], ["Sc", 0.4654, 0.1052, 0.7092], ["Sc", 0.466, 0.6414, 0.6584], ["O", 0.4923, 0.9882, 0.6273], ["O", 0.0435, 0.9352, 0.7381], ["O", 0.6794, 0.4776, 0.9084], ["O", 0.4374, 0.3826, 0.8416], ["O", 0.6834, 0.452, 0.6784], ["O", 0.1613, 0.3323, 0.6269], ["Sc", 0.7853, 0.2162, 0.7188], ["O", 0.6438, 0.2715, 0.7403], ["O", 0.9252, 0.86, 0.8979], ["Sc", 0.4124, 0.7843, 0.714], ["Hf", 0.8659, 0.1575, 0.8217], ["Sc", 0.825, 0.4702, 0.7599], ["O", 0.6714, 0.3468, 0.6275], ["O", 0.838, 0.0154, 0.6743], ["Sc", 0.5, 0.2952, 0.7675], ["O", 0.9156, 0.3736, 0.7904], ["O", 0.6661, 0.8296, 0.9647], ["O", 0.6693, 0.3423, 0.9634], ["O", 0.3512, 0.1785, 0.9634], ["O", 0.8089, 0.6124, 0.7272], ["Sc", 0.6612, 0.0259, 0.6551], ["O", 0.3861, 0.1993, 0.6815], ["O", 0.3245, 0.6711, 0.9643], ["O", 0.3118, 0.9485, 0.7798], ["O", 0.284, 0.625, 0.6811], ["O", 0.2566, 0.48, 0.8554], ["Sc", 0.3336, 0.6395, 0.8228], ["O", 0.4817, 0.4352, 0.7417], ["Sc", 0.8115, 0.6433, 0.8826], ["O", 0.4643, 0.8094, 0.8429], ["O", 0.6743, 0.8428, 0.627], ["O", 0.2924, 0.9259, 0.686], ["O", 0.5247, 0.6008, 0.7982], ["O", 0.1818, 0.8597, 0.6288], ["O", 0.2313, 0.449, 0.7919], ["Sc", 0.9831, 0.8303, 0.9407], ["O", 0.4779, 0.6735, 0.9029], ["Sc", 0.6245, 0.5749, 0.7096], ["Hf", 0.92, 0.0321, 0.8838], ["Sc", 0.1895, 0.7318, 0.7766], ["O", 0.507, 0.8499, 0.6742], ["O", 0.1511, 0.6519, 0.8173], ["O", 0.8317, 0.1596, 0.9647], ["Sc", 0.9591, 0.0232, 0.7105], ["O", 0.83, 0.578, 0.8438], ["O", 0.9972, 0.9922, 0.9638], ["Sc", 0.1551, 0.6602, 0.9386], ["Sc", 0.8278, 0.4702, 0.9335], ["O", 0.3479, 0.6741, 0.6258], ["O", 0.6524, 0.1668, 0.6834], ["Sc", 0.2031, 0.0253, 0.6614], ["O", 0.0331, 0.2079, 0.9083], ["O", 0.0088, 0.0117, 0.6285], ["O", 0.3419, 0.1775, 0.6275], ["O", 0.3723, 0.3803, 0.9129], ["Sc", 0.3065, 0.3031, 0.7111], ["Sc", 0.007, 0.3103, 0.9423], ["Hf", 0.8544, 0.4405, 0.6607], ["Sc", 0.2321, 0.3022, 0.8221], ["O", 0.1811, 0.5103, 0.9156], ["O", 0.3883, 0.7374, 0.7773], ["O", 0.0014, 0.4949, 0.9641], ["O", 0.9938, 0.8689, 0.6831], ["O", 0.6891, 0.0767, 0.7983], ["O", 0.9855, 0.5026, 0.6267], ["O", 0.9096, 0.1422, 0.7356], ["Sc", 0.4934, 0.3401, 0.9397], ["O", 0.8331, 0.1702, 0.627], ["O", 0.6441, 0.6563, 0.8617], ["O", 0.5256, 0.9805, 0.7337], ["O", 0.0216, 0.1727, 0.7961], ["O", 0.9922, 0.6635, 0.9156], ["O", 0.5157, 0.6866, 0.7286], ["Sc", 0.5983, 0.8215, 0.8714], ["O", 0.1539, 0.8235, 0.9631], ["O", 0.499, 0.5071, 0.6265], ["O", 0.9242, 0.341, 0.8484], ["O", 0.9918, 0.6772, 0.7663], ["Hf", 0.0696, 0.3719, 0.8804], ["O", 0.0624, 0.1964, 0.8543], ["Sc", 0.1094, 0.507, 0.7055], ["O", 0.4984, 0.4989, 0.9647], ["Hf", 0.5077, 0.3553, 0.6531], ["O", 0.3363, 0.1516, 0.7369], ["O", 0.9476, 0.3328, 0.6798], ["O", 0.4323, 0.4582, 0.6819], ["Hf", 0.4067, 0.5576, 0.7632], ["O", 0.6687, 0.7104, 0.677], ["Sc", 0.4417, 0.4934, 0.8776], ["Sc", 0.9454, 0.5053, 0.8237], ["O", 0.8405, 0.6597, 0.9638], ["O", 0.9437, 0.4079, 0.735], ["Sc", 0.6256, 0.5294, 0.824], ["O", 0.1263, 0.1703, 0.6863], ["O", 0.1859, 0.3583, 0.9648], ["O", 0.5132, 0.9979, 0.9631], ["O", 0.1931, 0.7059, 0.7302], ["Hf", 0.8367, 0.8314, 0.6532], ["Sc", 0.5133, 0.9588, 0.7773], ["Sc", 0.3702, 0.5441, 0.9366], ["O", 0.8367, 0.68, 0.627], ["Hf", 0.0171, 0.745, 0.7198], ["O", 0.905, 0.3622, 0.9105], ["Sc", 0.6681, 0.9839, 0.9431], ["Sc", 0.0412, 0.3198, 0.7649], ["O", 0.9971, 0.604, 0.6856], ["Sc", 0.0091, 0.2097, 0.6542], ["O", 0.3119, 0.2216, 0.7914], ["O", 0.7949, 0.9815, 0.8479], ["O", 0.2148, 0.415, 0.7333], ["O", 0.6749, 0.4332, 0.7908]]}, "structure_after_r2scan": {"lattice_angstrom": [[9.228, 5.328, 0.0], [-9.228, 5.328, 0.0], [0.0, 0.0, 46.332]], "sites_fractional": [["Si", 0.9969, 0.4991, 0.5924], ["Si", 0.1674, 0.8366, 0.593], ["Si", 0.002, 0.002, 0.5922], ["Si", 0.1658, 0.3335, 0.5922], ["Si", 0.3347, 0.6658, 0.5907], ["Si", 0.3328, 0.1665, 0.5917], ["Si", 0.4992, 0.5014, 0.5907], ["Si", 0.6667, 0.8343, 0.5911], ["Si", 0.497, 0.9971, 0.592], ["Si", 0.6671, 0.3338, 0.5913], ["Si", 0.8327, 0.6663, 0.5914], ["Si", 0.8334, 0.1678, 0.5916], ["C", 0.166, 0.6677, 0.5794], ["C", 0.333, 0.0006, 0.5783], ["C", 0.167, 0.167, 0.5784], ["C", 0.3321, 0.4988, 0.5777], ["C", 0.5006, 0.8336, 0.5776], ["C", 0.4999, 0.3338, 0.5784], ["C", 0.6664, 0.6674, 0.5779], ["C", 0.8348, 0.0013, 0.5784], ["C", 0.6652, 0.1657, 0.5787], ["C", 0.8323, 0.5002, 0.5779], ["C", 0.0006, 0.8345, 0.5788], ["C", 0.9996, 0.3343, 0.5783], ["Si", 0.1661, 0.6669, 0.5378], ["Si", 0.3331, 0.9998, 0.5374], ["Si", 0.1665, 0.1664, 0.5374], ["Si", 0.3328, 0.4994, 0.5371], ["Si", 0.5003, 0.8335, 0.5371], ["Si", 0.4998, 0.3332, 0.5373], ["Si", 0.6665, 0.6668, 0.5371], ["Si", 0.8338, 0.0002, 0.5374], ["Si", 0.6663, 0.1663, 0.5375], ["Si", 0.8331, 0.4999, 0.5372], ["Si", 0.0005, 0.8337, 0.5376], ["Si", 0.9999, 0.3335, 0.5375], ["C", 0.1667, 0.5, 0.5237], ["C", 0.3333, 0.8333, 0.5237], ["C", 0.1667, 1.0, 0.5237], ["C", 0.3333, 0.3333, 0.5237], ["C", 0.5, 0.6667, 0.5237], ["C", 0.5, 0.1667, 0.5237], ["C", 0.6667, 0.5, 0.5237], ["C", 0.8333, 0.8333, 0.5237], ["C", 0.6667, 1.0, 0.5237], ["C", 0.8333, 0.3333, 0.5237], ["C", 0.0, 0.6667, 0.5237], ["C", 0.0, 0.1667, 0.5237], ["Si", 0.1667, 0.5, 0.4828], ["Si", 0.3333, 0.8333, 0.4828], ["Si", 0.1667, 1.0, 0.4828], ["Si", 0.3333, 0.3333, 0.4828], ["Si", 0.5, 0.6667, 0.4828], ["Si", 0.5, 0.1667, 0.4828], ["Si", 0.6667, 0.5, 0.4828], ["Si", 0.8333, 0.8333, 0.4828], ["Si", 0.6667, 1.0, 0.4828], ["Si", 0.8333, 0.3333, 0.4828], ["Si", 0.0, 0.6667, 0.4828], ["Si", 0.0, 0.1667, 0.4828], ["C", 0.1667, 0.6667, 0.4692], ["C", 0.3333, 0.0, 0.4692], ["C", 0.1667, 0.1667, 0.4692], ["C", 0.3333, 0.5, 0.4692], ["C", 0.5, 0.8333, 0.4692], ["C", 0.5, 0.3333, 0.4692], ["C", 0.6667, 0.6667, 0.4692], ["C", 0.8333, 0.0, 0.4692], ["C", 0.6667, 0.1667, 0.4692], ["C", 0.8333, 0.5, 0.4692], ["C", 0.0, 0.8333, 0.4692], ["C", 0.0, 0.3333, 0.4692], ["Si", 0.1667, 0.6667, 0.4284], ["Si", 0.3333, 0.0, 0.4284], ["Si", 0.1667, 0.1667, 0.4284], ["Si", 0.3333, 0.5, 0.4284], ["Si", 0.5, 0.8333, 0.4284], ["Si", 0.5, 0.3333, 0.4284], ["Si", 0.6667, 0.6667, 0.4284], ["Si", 0.8333, 0.0, 0.4284], ["Si", 0.6667, 0.1667, 0.4284], ["Si", 0.8333, 0.5, 0.4284], ["Si", 0.0, 0.8333, 0.4284], ["Si", 0.0, 0.3333, 0.4284], ["C", 1.0, 0.5, 0.415], ["C", 0.1667, 0.8333, 0.415], ["C", 0.0, 0.0, 0.415], ["C", 0.1667, 0.3333, 0.415], ["C", 0.3333, 0.6667, 0.415], ["C", 0.3333, 0.1667, 0.415], ["C", 0.5, 0.5, 0.415], ["C", 0.6667, 0.8333, 0.415], ["C", 0.5, 1.0, 0.415], ["C", 0.6667, 0.3333, 0.415], ["C", 0.8333, 0.6667, 0.415], ["C", 0.8333, 0.1667, 0.415], ["Si", 1.0, 0.5, 0.3741], ["Si", 0.1667, 0.8333, 0.3741], ["Si", 0.0, 0.0, 0.3741], ["Si", 0.1667, 0.3333, 0.3741], ["Si", 0.3333, 0.6667, 0.3741], ["Si", 0.3333, 0.1667, 0.3741], ["Si", 0.5, 0.5, 0.3741], ["Si", 0.6667, 0.8333, 0.3741], ["Si", 0.5, 1.0, 0.3741], ["Si", 0.6667, 0.3333, 0.3741], ["Si", 0.8333, 0.6667, 0.3741], ["Si", 0.8333, 0.1667, 0.3741], ["C", 0.1667, 0.6667, 0.3605], ["C", 0.3333, 0.0, 0.3605], ["C", 0.1667, 0.1667, 0.3605], ["C", 0.3333, 0.5, 0.3605], ["C", 0.5, 0.8333, 0.3605], ["C", 0.5, 0.3333, 0.3605], ["C", 0.6667, 0.6667, 0.3605], ["C", 0.8333, 0.0, 0.3605], ["C", 0.6667, 0.1667, 0.3605], ["C", 0.8333, 0.5, 0.3605], ["C", 0.0, 0.8333, 0.3605], ["C", 0.0, 0.3333, 0.3605], ["H", 0.1667, 0.6667, 0.3374], ["H", 0.3333, 0.0, 0.3374], ["H", 0.1667, 0.1667, 0.3374], ["H", 0.3333, 0.5, 0.3374], ["H", 0.5, 0.8333, 0.3374], ["H", 0.5, 0.3333, 0.3374], ["H", 0.6667, 0.6667, 0.3374], ["H", 0.8333, 0.0, 0.3374], ["H", 0.6667, 0.1667, 0.3374], ["H", 0.8333, 0.5, 0.3374], ["H", 0.0, 0.8333, 0.3374], ["H", 0.0, 0.3333, 0.3374], ["Si", 0.9992, 0.4982, 0.0007], ["Si", 0.1647, 0.8328, 0.9992], ["Si", 0.9992, 0.9992, 0.9991], ["Si", 0.1718, 0.3357, 0.9999], ["Si", 0.3329, 0.6679, 0.9999], ["Si", 0.3344, 0.1661, 0.9985], ["Si", 0.5002, 0.4993, 0.0004], ["Si", 0.6657, 0.8303, 0.0001], ["Si", 0.4995, 0.9981, 0.9985], ["Si", 0.6656, 0.3322, 0.9996], ["Si", 0.8328, 0.6642, 0.9995], ["Si", 0.8311, 0.1629, 0.001], ["C", 0.1654, 0.6662, 0.0131], ["C", 0.3327, 0.9982, 0.0122], ["C", 0.1673, 0.1663, 0.0126], ["C", 0.3352, 0.5023, 0.0137], ["C", 0.4993, 0.8325, 0.0134], ["C", 0.5001, 0.3326, 0.0135], ["C", 0.6674, 0.665, 0.0132], ["C", 0.8328, 0.9981, 0.0136], ["C", 0.6654, 0.1658, 0.0131], ["C", 0.833, 0.4981, 0.0133], ["C", 0.9991, 0.8323, 0.0132], ["C", 0.0004, 0.3317, 0.013], ["Si", 0.1665, 0.6669, 0.0542], ["Si", 0.3331, 0.9996, 0.0536], ["Si", 0.1668, 0.1664, 0.0537], ["Si", 0.3339, 0.5006, 0.0543], ["Si", 0.4997, 0.8331, 0.054], ["Si", 0.4999, 0.333, 0.0541], ["Si", 0.6669, 0.6664, 0.0542], ["Si", 0.8333, 0.9995, 0.0542], ["Si", 0.6659, 0.1663, 0.054], ["Si", 0.8331, 0.4996, 0.0542], ["Si", 0.9999, 0.8332, 0.054], ["Si", 1.0, 0.3328, 0.0542], ["C", 0.1667, 0.5, 0.0678], ["C", 0.3333, 0.8333, 0.0678], ["C", 0.1667, 1.0, 0.0678], ["C", 0.3333, 0.3333, 0.0678], ["C", 0.5, 0.6667, 0.0678], ["C", 0.5, 0.1667, 0.0678], ["C", 0.6667, 0.5, 0.0678], ["C", 0.8333, 0.8333, 0.0678], ["C", 0.6667, 1.0, 0.0678], ["C", 0.8333, 0.3333, 0.0678], ["C", 0.0, 0.6667, 0.0678], ["C", 0.0, 0.1667, 0.0678], ["Si", 0.1667, 0.5, 0.1087], ["Si", 0.3333, 0.8333, 0.1087], ["Si", 0.1667, 1.0, 0.1087], ["Si", 0.3333, 0.3333, 0.1087], ["Si", 0.5, 0.6667, 0.1087], ["Si", 0.5, 0.1667, 0.1087], ["Si", 0.6667, 0.5, 0.1087], ["Si", 0.8333, 0.8333, 0.1087], ["Si", 0.6667, 1.0, 0.1087], ["Si", 0.8333, 0.3333, 0.1087], ["Si", 0.0, 0.6667, 0.1087], ["Si", 0.0, 0.1667, 0.1087], ["C", 0.1667, 0.6667, 0.1223], ["C", 0.3333, 0.0, 0.1223], ["C", 0.1667, 0.1667, 0.1223], ["C", 0.3333, 0.5, 0.1223], ["C", 0.5, 0.8333, 0.1223], ["C", 0.5, 0.3333, 0.1223], ["C", 0.6667, 0.6667, 0.1223], ["C", 0.8333, 0.0, 0.1223], ["C", 0.6667, 0.1667, 0.1223], ["C", 0.8333, 0.5, 0.1223], ["C", 0.0, 0.8333, 0.1223], ["C", 0.0, 0.3333, 0.1223], ["Si", 0.1667, 0.6667, 0.163], ["Si", 0.3333, 0.0, 0.163], ["Si", 0.1667, 0.1667, 0.163], ["Si", 0.3333, 0.5, 0.163], ["Si", 0.5, 0.8333, 0.163], ["Si", 0.5, 0.3333, 0.163], ["Si", 0.6667, 0.6667, 0.163], ["Si", 0.8333, 0.0, 0.163], ["Si", 0.6667, 0.1667, 0.163], ["Si", 0.8333, 0.5, 0.163], ["Si", 0.0, 0.8333, 0.163], ["Si", 0.0, 0.3333, 0.163], ["C", 1.0, 0.5, 0.1765], ["C", 0.1667, 0.8333, 0.1765], ["C", 0.0, 0.0, 0.1765], ["C", 0.1667, 0.3333, 0.1765], ["C", 0.3333, 0.6667, 0.1765], ["C", 0.3333, 0.1667, 0.1765], ["C", 0.5, 0.5, 0.1765], ["C", 0.6667, 0.8333, 0.1765], ["C", 0.5, 1.0, 0.1765], ["C", 0.6667, 0.3333, 0.1765], ["C", 0.8333, 0.6667, 0.1765], ["C", 0.8333, 0.1667, 0.1765], ["Si", 1.0, 0.5, 0.2174], ["Si", 0.1667, 0.8333, 0.2174], ["Si", 0.0, 0.0, 0.2174], ["Si", 0.1667, 0.3333, 0.2174], ["Si", 0.3333, 0.6667, 0.2174], ["Si", 0.3333, 0.1667, 0.2174], ["Si", 0.5, 0.5, 0.2174], ["Si", 0.6667, 0.8333, 0.2174], ["Si", 0.5, 1.0, 0.2174], ["Si", 0.6667, 0.3333, 0.2174], ["Si", 0.8333, 0.6667, 0.2174], ["Si", 0.8333, 0.1667, 0.2174], ["C", 0.1667, 0.6667, 0.231], ["C", 0.3333, 0.0, 0.231], ["C", 0.1667, 0.1667, 0.231], ["C", 0.3333, 0.5, 0.231], ["C", 0.5, 0.8333, 0.231], ["C", 0.5, 0.3333, 0.231], ["C", 0.6667, 0.6667, 0.231], ["C", 0.8333, 0.0, 0.231], ["C", 0.6667, 0.1667, 0.231], ["C", 0.8333, 0.5, 0.231], ["C", 0.0, 0.8333, 0.231], ["C", 0.0, 0.3333, 0.231], ["H", 0.1667, 0.6667, 0.2541], ["H", 0.3333, 0.0, 0.2541], ["H", 0.1667, 0.1667, 0.2541], ["H", 0.3333, 0.5, 0.2541], ["H", 0.5, 0.8333, 0.2541], ["H", 0.5, 0.3333, 0.2541], ["H", 0.6667, 0.6667, 0.2541], ["H", 0.8333, 0.0, 0.2541], ["H", 0.6667, 0.1667, 0.2541], ["H", 0.8333, 0.5, 0.2541], ["H", 0.0, 0.8333, 0.2541], ["H", 0.0, 0.3333, 0.2541], ["O", 0.718, 0.9714, 0.9018], ["Sc", 0.3082, 0.7963, 0.653], ["Sc", 0.1927, 0.0269, 0.7685], ["Sc", 0.4654, 0.0966, 0.709], ["Sc", 0.4589, 0.6293, 0.6582], ["O", 0.4894, 0.9813, 0.6274], ["O", 0.0385, 0.917, 0.7381], ["O", 0.6752, 0.4746, 0.9089], ["O", 0.4306, 0.3691, 0.8417], ["O", 0.6767, 0.4381, 0.6783], ["O", 0.1587, 0.3261, 0.6272], ["Sc", 0.7818, 0.1957, 0.7189], ["O", 0.637, 0.2553, 0.74], ["O", 0.9185, 0.854, 0.8978], ["Sc", 0.4045, 0.7711, 0.7135], ["Hf", 0.8601, 0.1471, 0.8209], ["Sc", 0.8147, 0.449, 0.7588], ["O", 0.6655, 0.3366, 0.6273], ["O", 0.8336, 0.0033, 0.6747], ["Sc", 0.4946, 0.2811, 0.7678], ["O", 0.9037, 0.3438, 0.7907], ["O", 0.6645, 0.8308, 0.9649], ["O", 0.6669, 0.3408, 0.9638], ["O", 0.3484, 0.1754, 0.9638], ["O", 0.7999, 0.597, 0.7276], ["Sc", 0.6581, 0.0133, 0.6543], ["O", 0.3858, 0.1891, 0.6815], ["O", 0.321, 0.6664, 0.9641], ["O", 0.3042, 0.9309, 0.7797], ["O", 0.2775, 0.6145, 0.6809], ["O", 0.249, 0.4664, 0.8555], ["Sc", 0.3203, 0.6205, 0.8227], ["O", 0.4768, 0.4198, 0.7415], ["Sc", 0.8067, 0.6367, 0.8827], ["O", 0.453, 0.7926, 0.8419], ["O", 0.6727, 0.8379, 0.627], ["O", 0.2907, 0.916, 0.686], ["O", 0.5183, 0.5817, 0.7973], ["O", 0.1787, 0.8525, 0.6289], ["O", 0.225, 0.4307, 0.7918], ["Sc", 0.9802, 0.8277, 0.9409], ["O", 0.4677, 0.6616, 0.902], ["Sc", 0.6179, 0.5603, 0.7089], ["Hf", 0.9092, 0.0231, 0.8837], ["Sc", 0.1809, 0.7139, 0.7763], ["O", 0.503, 0.839, 0.6741], ["O", 0.1368, 0.6289, 0.8166], ["O", 0.8294, 0.1578, 0.9649], ["Sc", 0.9553, 0.0057, 0.7102], ["O", 0.8221, 0.5646, 0.8441], ["O", 0.9947, 0.9888, 0.964], ["Sc", 0.1536, 0.6585, 0.9386], ["Sc", 0.8247, 0.4688, 0.9342], ["O", 0.345, 0.6669, 0.6258], ["O", 0.6558, 0.1614, 0.6826], ["Sc", 0.2008, 0.0156, 0.6611], ["O", 0.0214, 0.1999, 0.9081], ["O", 0.0037, 0.0039, 0.6287], ["O", 0.3372, 0.17, 0.6275], ["O", 0.3667, 0.3721, 0.9133], ["Sc", 0.303, 0.2894, 0.7107], ["Sc", 0.0038, 0.3081, 0.9424], ["Hf", 0.8429, 0.4159, 0.6606], ["Sc", 0.2248, 0.2854, 0.8225], ["O", 0.1727, 0.5022, 0.9156], ["O", 0.3782, 0.7185, 0.7768], ["O", 0.999, 0.4932, 0.9641], ["O", 0.9873, 0.8524, 0.6829], ["O", 0.6795, 0.0567, 0.7982], ["O", 0.9784, 0.4917, 0.6274], ["O", 0.9058, 0.1224, 0.7359], ["Sc", 0.4902, 0.3351, 0.9403], ["O", 0.8304, 0.1646, 0.6274], ["O", 0.6368, 0.6455, 0.8613], ["O", 0.524, 0.9678, 0.7333], ["O", 0.0156, 0.1537, 0.7961], ["O", 0.989, 0.6602, 0.9159], ["O", 0.5047, 0.6697, 0.7281], ["Sc", 0.5896, 0.8105, 0.8707], ["O", 0.1509, 0.8199, 0.9632], ["O", 0.4968, 0.5006, 0.6266], ["O", 0.9124, 0.3282, 0.8483], ["O", 0.9815, 0.6521, 0.7664], ["Hf", 0.0588, 0.3633, 0.8806], ["O", 0.0527, 0.1865, 0.8539], ["Sc", 0.1028, 0.4901, 0.7051], ["O", 0.4948, 0.4955, 0.9647], ["Hf", 0.5029, 0.3456, 0.6524], ["O", 0.3329, 0.1378, 0.7369], ["O", 0.9467, 0.316, 0.6802], ["O", 0.4253, 0.4455, 0.6816], ["Hf", 0.399, 0.5407, 0.7628], ["O", 0.6628, 0.6987, 0.6768], ["Sc", 0.4352, 0.4827, 0.8778], ["Sc", 0.9274, 0.4856, 0.8222], ["O", 0.8384, 0.6577, 0.964], ["O", 0.9377, 0.3874, 0.7355], ["Sc", 0.619, 0.5159, 0.8243], ["O", 0.1237, 0.1525, 0.686], ["O", 0.1817, 0.3547, 0.9648], ["O", 0.5114, 0.9968, 0.9634], ["O", 0.1852, 0.6894, 0.7299], ["Hf", 0.8311, 0.8199, 0.6528], ["Sc", 0.5057, 0.9392, 0.777], ["Sc", 0.3636, 0.5358, 0.9367], ["O", 0.8321, 0.6726, 0.6267], ["Hf", 0.0077, 0.7257, 0.7194], ["O", 0.8975, 0.3571, 0.9107], ["Sc", 0.6651, 0.9834, 0.9433], ["Sc", 0.0351, 0.2995, 0.7648], ["O", 0.9825, 0.5794, 0.6865], ["Sc", 0.0068, 0.1955, 0.6537], ["O", 0.3067, 0.2049, 0.7915], ["O", 0.7849, 0.9717, 0.8478], ["O", 0.2084, 0.397, 0.7331], ["O", 0.6719, 0.4144, 0.7916]]}, "definitions": "The barrier for holes is the channel's valence edge less the insulator's, and that for electrons is the insulator's conduction edge less the channel's. By our own rule, the glass's valence edge passes over one filled level for every 20 anions, which in oxides usually puts it 0.2 to 0.7 eV under the highest, and with nitrogen can put it further. Its conduction edge passes over up to as many empty levels that are spread over fewer than ten atoms.", "run_times": ["r²SCAN and HSE06 on the channel's crystal (8 atoms): 8 s on 16 vCPUs (Intel Xeon).", "melt, quench and vibrations of the glass with PET-MAD, 6 runs (104 atoms): 899 to 1,171 s each on 4 vCPUs (Intel Xeon).", "r²SCAN relaxation of the glass in the DFT code, 6 runs (104 atoms): 169 to 584 s each on 16 vCPUs (AMD EPYC, Intel Xeon).", "levels of the glass in the DFT code, once with HSE06 and twice with dielectric-dependent PBE0, 6 runs (104 atoms): 291 to 599 s each on 16 vCPUs (AMD EPYC, Intel Xeon).", "melt and quench of the insulator on the channel with PET-MAD, 10 runs (284 atoms): 806 to 1,730 s each on 16 vCPUs (AMD EPYC, Intel Xeon).", "r²SCAN relaxation of the stack in the DFT code, 10 runs (380 atoms): 198 to 506 s each on 16 vCPUs (AMD EPYC, Intel Xeon)."]}